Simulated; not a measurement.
{"formula": "CmH2I", "space_group": "R-3m", "property": "refractive index and optical absorption", "method": {"name": "r²SCAN+rVV10 by independent particles, moved to HSE06's gap, without excitons, local fields, phonons or spin–orbit coupling", "program": "dft", "known_error": "We have no test on magnets, and in our tests on 54 other crystals with direct gaps over 1.2 eV, it missed the refractive index measured below the gap by 3% on average."}, "notes": ["Spin–orbit coupling, which is left out, narrows the band gap by an estimated 0.09 eV, and may move the onsets by as much.", "The onsets share the error of HSE06's gap. We have no test on such magnets, and in our tests on four magnetic dioxides of actinides HSE06 missed the measured gap by 0.3 eV on average.", "The remaining notes are on the crystal's structure and ground state.", "Nearly all the compounds of Cm from which the hull is built are copies of like elements' compounds, so a missing competing phase is likelier than usual.", "The gap in r²SCAN+rVV10 is typically 20 to 30% too narrow, by our tests.", "r²SCAN+rVV10 can choose the wrong magnetic order, or give one to a crystal that really has none."], "caution": "Some of these results are doubtful; see the notes after them.", "values": {"refractive_index_at_long_wavelengths": 2.39, "electronic_permittivity": 5.69, "refractive_index_at_589_nm": 2.51, "refractive_index_at_589_nm_by_polarisation": {"across c": 2.53, "along c": 2.47}, "birefringence_at_long_wavelengths": 0.042, "birefringence_at_589_nm": 0.069, "abbe_number": null, "onset_of_direct_absorption_at_1_per_μm_eV": 3.06, "onset_above_band_gap_eV": 0.55, "onset_of_direct_absorption_at_10_per_μm_eV": 3.52, "direct_absorption_at_589_nm_per_μm": 0, "efficiency_of_an_ideal_solar_cell_0.5_μm_thick_by_direct_absorption_percent": 3.2}, "structure": {"cell": {"a": 3.925, "c": 33.4}, "sites": [["Cm", "6c", 0, 0, 0.1183], ["H", "6c", 0, 0, 0.1864], ["H", "6c", 0, 0, 0.4567], ["I", "6c", 0, 0, 0.2808]], "relaxed_in": "r²SCAN+rVV10", "starting_structure": "a guess, made by putting other elements into another crystal's structure, with its cell estimated from like compounds, by learned potentials and a fit to DFT's volumes"}, "ground_state": {"method": "r²SCAN+rVV10", "program": "dft", "energy_above_hull_meV_per_atom": 0, "magnetic_order": "antiferromagnetic"}, "notes_on_the_results": {"notes": ["Every transition is moved up by 0.90 eV, which makes the least direct gap 3.00 eV, as in HSE06. The band gap in HSE06 is 2.51 eV, and without phonons nothing is absorbed between the two.", "The transition across r²SCAN+rVV10's least direct gap is forbidden or nearly so: its Kane energy 2|p|²/m is under 0.01 eV. The first transition at that point whose mean Kane energy is 1 eV or more lies 0.74 eV higher.", "Some polarisation reaches 1 per μm at 3.04 eV, and at 3.27 eV all of them do, a spread of 0.23 eV. By axis, it is first reached at 3.05 eV across c and 3.27 eV along c.", "Up to 10 eV, the mean ε₂, smoothed by 0.1 eV, has peaks of 7.0 at 4.7 eV and 8.2 at 7.4 eV.", "The mean index rises by 0.1084 from 656 to 486 nm, for an Abbe number of 13.9, which doesn't count, since with phonons the crystal would absorb some of that light across its indirect gap.", "Sunlight (AM1.5G) offers 6.1 mA/cm² above the band gap of 2.51 eV, of which a film 500 nm thick on a mirror, with no reflection at its front, absorbs 1.6 by direct transitions. With only the radiative loss of a perfect absorber with that gap, a film's efficiency would be 3.2%. With so indirect a gap a real film also absorbs with a phonon's help, as silicon does, and could be far more efficient.", "In a magnet one shift for all transitions is crude, and those within an ion's own shell, which colour many such crystals, are missing. Its magnetic order, with its orbitals, has less symmetry than the given structure, and so adds to any difference between polarisations. Domains, or warmth, would average that part out. Local fields would lower the index and the absorption most for light polarised perpendicular to its layers. In our tests on four layered semiconductors, that index less the one within the layers was 0.2 to 0.6 too high, so a large birefringence may be half the real one, and a small one many times too small or of the wrong sign. If p, d or f levels of Cm and I form a band edge, spin–orbit coupling mixes them, which can brighten a weak or forbidden transition, though not one that parity forbids, and can shrink the spread between polarisations. r²SCAN+rVV10 misplaces the f levels of Cm, so the transitions from or to them are unreliable.", "The order of its spins splits polarisations that the given structure makes alike, so the spread of the onsets is unsure, and the birefringence may owe something to that order."]}, "run_times": {"this_property": ["HSE06 single point with band energies (16 atoms, 36 k-points, bands at 4 k-points, spin-polarised): 2.6 min on 16 vCPUs (AMD EPYC).", "r²SCAN+rVV10 single point with independent-particle optics, 2 runs (16 atoms, 196 k-points, spin-polarised): 84 s (1 k-point for the optics, 74 empty bands) and 21 min (107 empty bands, k·p interpolation between the k-points) on 16 vCPUs (Intel Xeon).", "Together these used 6.8 vCPU-hours."]}}